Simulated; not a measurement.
{"formula": "Ca2ZrO4", "space_group": "Pbam", "property": "point defect", "of": {"defect": "F on O's site", "site": ["O", "4h", 0.1389, 0.8055, 0.5]}, "method": {"name": "HSE06 supercell at one k-point, with the atoms held where r²SCAN left them after a search in PBEsol, and corrected for its size", "program": "VASP 6.6.1, with our DFT code for the band gap and the permittivities, and pydefect 0.10.1 for the correction", "known_error": "Twenty donors' levels were 0.13 eV from measured ones on average, but the eight deeper than 0.1 eV were 0.3 off and the worst 1.2."}, "notes": ["Charges from +1 to −1 were calculated, in a supercell of 84 atoms whose images lie 11.4 Å apart. There, at one mean-value k-point, away from Γ, VASP relaxed eleven defect structures with PBEsol, and then, with r²SCAN, the best at each charge that the defect held. A relaxation stops, often at its first step in the second functional, once it is predicted to gain under 4 meV more in the first or 8 meV in the second, and that gain is counted. One that runs out of steps may have up to 50 meV left. The size correction (after Kumagai and Oba) uses a static permittivity of 13 to 25 by axis. Of two sites it is on the one that is lowest at a charge of +1, by 0.12 eV in PBEsol. Its other charges were started only there, and on another site its levels may differ.", "Only the nearest neighbours are listed, so longer bonds may be left out.", "The remaining notes are on the crystal's structure and ground state.", "The gap in r²SCAN is typically 20 to 30% too narrow, by our tests."], "caution": "Some of these results are doubtful; see the notes after them.", "values": {"host_band_gap_eV": 5.46, "stable_charges": [1, 0], "further_charges_may_be_stable": true, "transition_levels": [{"charges": "+1/0", "above_valence_band_eV": null, "below_conduction_band_eV": null}]}, "structure": {"cell": {"a": 5.716, "b": 9.854, "c": 3.289}, "sites": [["Ca", "4g", 0.0667, 0.3197, 0], ["Zr", "2b", 0, 0, 0.5], ["O", "4g", 0.2293, 0.0439, 0], ["O", "4h", 0.1389, 0.8055, 0.5]], "relaxed_in": "r²SCAN", "starting_structure": "a calculated one from the Open Quantum Materials Database"}, "ground_state": {"method": "r²SCAN", "program": "our DFT code", "energy_above_hull_meV_per_atom": 0, "magnetic_order": "none"}, "notes_on_the_results": {"notes": ["VASP then ran HSE06 on two of the defect's structures and on the perfect cell, with the atoms held. Those are the states that were stable in r²SCAN or might become so, and the hybrid hasn't tested any other charge. The valence-band top is the perfect cell's highest level, moved by r²SCAN's step from its k-point to the true top, and the gap of 5.5 eV is HSE06's by our DFT code.", "As the Fermi level rises through the gap, the defect's charge goes from +1 to 0. (+1/0) isn't settled: at a charge of 0, the study in r²SCAN, with self-interaction taken out, traps its electron, and the hybrid binds it less than that study does, and by under 0.6 eV if at all, on a structure from that study. It isn't known whether the defect can turn negative.", "Counting from the valence-band top, the study from r²SCAN's energies, in the same gap, has (+1/0) at 4.83 eV. That study's energy at a charge of 0 isn't plain r²SCAN's, whose self-interaction tends to spread a carrier. The trapped electron's energy is taken from its orbital, as calculated in the same structure without that carrier.", "At a charge of +1, it has 1 Zr at 2.29 Å and 4 Ca at 2.42 Å, where O had 1 Zr at 2.07 Å and 4 Ca at 2.36 Å.", "With self-interaction taken out, the study in r²SCAN traps an electron 0.63 eV from the conduction-band bottom, at a charge of 0. Methods can differ by half an eV or more on such a carrier, even on one structure.", "At a charge of −1 the extra electrons spread widely from each of the search's usual starting structures that settled in PBEsol, whose conduction band lies too low. So four distorted starting structures were relaxed again at a k-point where that band lies 0.33 eV higher. None gave a settled structure with those electrons localised in the gap. A DX centre isn't ruled out.", "These further numbers aren't settled. A state at a charge of 0 isn't counted, since a carrier is bound less than in r²SCAN with its self-interaction taken out. If it is counted, then by HSE06's own states, at +1 and 0, (+1/0) lies 0.16 eV below the conduction-band bottom.", "No starting structure put a second electron into the first one's distortion, so a state with two may lie lower than any here, which would deepen its level or add one.", "HSE06 often makes so wide a gap too narrow, by a few tenths of an eV or, in the widest, by over 2 eV, so levels may lie further from one edge or both than is given, and one just inside the true gap may be missed.", "The remaining notes are on the crystal's structure and ground state.", "Learned potentials relaxed some other structures of this formula and put them higher, and DFT didn't calculate them, so one may still be lower."]}, "run_times": {"this_property": ["Our DFT code, r²SCAN single point (14 atoms, 60 k-points): 12 s on 4 vCPUs (Intel Xeon Platinum 8259CL).", "Our DFT code, HSE06 single point with band energies (14 atoms, 30 k-points, bands at 1 k-point): 30 s on 16 vCPUs (AMD EPYC).", "Our DFT code, r²SCAN single point with band energies (14 atoms, 135 k-points, bands at 4 k-points): 13 s on 4 vCPUs (Intel Xeon 6975P-C).", "Our DFT code, r²SCAN DFPT Γ-point phonons, permittivity and Born charges with their ground state (14 atoms, 60 k-points, further k-points of its own for the field's response): 68 s on 4 vCPUs (Intel Xeon 6975P-C).", "pydefect, finite-size charge corrections, 18 runs: 2 to 3 s each on 4 vCPUs (AMD EPYC), summing to 43 s.", "Its runs, timed or not, include those on the perfect crystal, and the semilocal search for the defect's structures."]}}